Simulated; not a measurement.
{"formula": "SrAgZn2Sn", "space_group": "Imm2", "property": "orbital make-up of the electronic states", "method": {"name": "r²SCAN, with Löwdin's projections of the states", "program": "our DFT code", "known_error": "In our tests on 61 crystals, our DFT code and VASP agreed within 0.05 eV on a centre and 1 point on a share nine times in ten, but another choice of orbitals often changes a share by 10 to 60% of itself, and typically moves a centre by 0.1 eV, or by 0.3 for an early metal's d and 0.7 for a metal's p."}, "notes": ["Our DFT code projects the states on free atoms' orbitals, made orthogonal by Löwdin's method, and our own script averages over energy, so counts and shares are approximate.", "A shell's centre is the mean energy of the middle 80% of its filled states, over all its element's atoms, and its marks are the means around their 10% and 90% points. Its count includes its share of the bonds, so a formally empty shell has one too.", "In our tests against measurement (in arXiv:1505.05245 and arXiv:2007.11150), r²SCAN put the d states of Zn and Cd 1.6 to 3.2 eV too high.", "Energies are from the Fermi level, and states are counted down to −12 eV, or −17 for Zn 3d, Sn 5s and Sn 5p. A shell may have gaps between its marks, so its centre is a mean and needn't be a level. Weight in a distant band can pull a mark far out, and the centre too.", "Densities of states are of both spins, and are converged to about 5%, except beside narrow peaks and in dips. Those at the Fermi level are averaged over about 0.1 eV, so beside a steep edge they take in its tail.", "The rest of the states lies in shells that aren't named, such as most elements' outer s, or in no orbital, as between the atoms. Most metals' empty p shells aren't projected on, so their neighbours' counts and shares take in part of that weight.", "The empty d shell of Sr is projected on for the shares, and not for the counts.", "The d shell of Sr is wide enough to take in part of the neighbours' states, so its weight at the Fermi level can be too high.", "These states are calculated without spin–orbit coupling, which would split Sn 5p."], "structure": {"cell": {"a": 4.539, "b": 4.607, "c": 10.913}, "sites": [["Sr", "2a", 0, 0, 0], ["Ag", "2b", 0, 0.5, 0.2425], ["Zn", "2a", 0, 0, 0.6252], ["Zn", "2b", 0, 0.5, 0.7392], ["Sn", "2a", 0, 0, 0.3804]], "relaxed_in": "r²SCAN", "starting_structure": "a calculated one from the Alexandria database"}, "values": {"filled_shells": {"Ag 4d": {"electrons_per_atom": 9.9, "centre_eV": -5.05, "lower_mark_eV": -5.9, "upper_mark_eV": -4.2}, "Zn 3d": {"electrons_per_atom": 10.0, "centre_eV": -7.39, "lower_mark_eV": -7.7, "upper_mark_eV": -7.0}, "Sn 5s": {"electrons_per_atom": 1.7, "centre_eV": -7.39, "lower_mark_eV": -8.9, "upper_mark_eV": -2.6}, "Sn 5p": {"electrons_per_atom": 3.9, "centre_eV": -2.28, "lower_mark_eV": -5.6, "upper_mark_eV": -0.4}}, "states_at_the_fermi_level_per_eV_per_atom": 0.37, "mean_states_per_eV_per_atom_in_ranges_from_the_fermi_level": {"−1.5 to 0 eV": 0.44, "−0.3 to 0 eV": 0.45, "0 to 0.3 eV": 0.33, "0 to 1.5 eV": 0.31}, "shares_at_the_fermi_level_percent": {"Sr 4d": 31, "Sn 5p": 26, "Ag 4d": 3, "Sn 5s": 2, "Zn 3d": 1, "the rest": 38}, "states_at_the_fermi_level_per_eV_per_atom_of_its_element": {"Sr 4d": 0.56, "Ag 4d": 0.048, "Zn 3d": 0.007, "Sn 5s": 0.036, "Sn 5p": 0.47}}, "ground_state": {"method": "r²SCAN", "program": "our DFT code", "energy_above_hull_meV_per_atom": 78, "magnetic_order": "none"}, "notes_on_the_results": {"notes": ["Within 1.5 eV of the Fermi level the density of states, per eV and atom and averaged over about 0.1 eV, is highest (0.50) at −0.30 eV. It stays above half of that from −2.33 to +1.43 eV, which reaches beyond those 1.5 eV. Within 1.5 eV of the Fermi level it is lowest (0.23) at the upper end of that range."]}, "run_times": {"this_property": ["Our DFT code, r²SCAN single point with density of states, 2 runs (5 atoms, 9×9×9 k-mesh, 16×16×16 k-mesh for the density of states): 34 to 36 s each on 16 vCPUs (AMD EPYC).", "Of these, the runs added for the analysis of the shells (methods run: r²SCAN) used 9.1 vCPU-minutes.", "Of these, the runs added for the analysis of the Fermi level (methods run: r²SCAN) used 9.6 vCPU-minutes.", "A calculation may also rest on runs that weren't added for it."]}}